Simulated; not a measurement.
{"title": "A matched pair for the selective deposition of Ru: RuO₄, with EtI as the inhibitor, on TiN(100) and on Si₃N₄", "precursor": "RuO₄ [ruthenium tetroxide]", "inhibitor": "EtI [iodoethane]", "co-reactant": "H₂ [hydrogen]", "series": ["Selective deposition: RuO₄ [ruthenium tetroxide], after each inhibitor, on two surfaces. The first is bare TiN(100), and the second is amorphous Si₃N₄ with 4.3 NH₂ and 4.3 NH per nm²"], "method": "Plane-wave PAW DFT, on periodic slabs. Learned potentials quenched any glass and proposed the poses and paths, and r²SCAN+rVV10 refined the lowest, so it gives the structures, bond lengths and charges. The other functionals' energies are single points on those structures, with hybrids only where the slab has a gap. A lower pose or path may exist, and only a few sorts of first reaction were searched. On a layer those were up to three sorts at what is left of the surface, and one attack on the inhibitor.", "known_errors": "Such calculations failed our test of whether they predict a measured selectivity. A kinetic rule, which we fixed beforehand, turned their energies into a call of growth on one surface, on the other, or with no selectivity. It was right for 22 of 50 published cases (44%), where always saying “no selectivity” is right for 25. Of the 25 selective cases it got 6 and had 3 backwards, and it called 9 of the other 25 selective. Where all the functionals agreed it was right for 19 of 38. On 24 further cases it got 11, as does that same guess. This tests the slabs, the energies and that rule together, and says nothing of any one energy's accuracy. The simpler comparisons of rates that are given here weren't tested themselves, and neither they nor the methods' agreement should be read as a forecast of whether or where a film grows. Each surface is one small, ideal patch, which is taken to stay as it is. A rate is that of the most reactive site that was found, however scarce, so a face with few such sites can seem as reactive as one with many. Steps, grain boundaries, dirt, later reactions, the precursor's decomposition in the gas and the growth of nuclei are left out, so a ratio of first steps' rates isn't a film's selectivity. This method's transition states missed our check against measurements: r²SCAN+rVV10 put 18 of 19, mostly of small molecules on silicon and metals, lower against the gas than experiments do, and was off by 0.38 eV on average (76% of their mean size, or 3.7 decades in a rate at 250 °C), and rev-vdW-DF2 by 0.30 eV (59%). A second check judged r²SCAN+rVV10's mean errors by pass marks that we fixed beforehand. Its measurements are mostly of small molecules, and its desorptions mostly of weakly bound ones, near 200 K. The 55 free-energy barriers to desorption from metals were 22% off, mostly too high, which passes, but is no better than guessing one value for all (rev-vdW-DF2 was 30% off, mostly too low, and misses). Without Au and Ag r²SCAN+rVV10's error is 32%, which would miss. The 31 on bare oxides and graphite were 18% off, which passes (rev-vdW-DF2 was 29% off, and misses). The 20 prefactors of desorption were 1.5 decades off, mostly too high, which only just passes, but is no better than guessing one value for all. The 16 free-energy barriers to a first reaction on metals were 26% off, mostly too low, which misses (rev-vdW-DF2 was 26% off, mostly too low, and misses). The 14 free-energy barriers to a layer's decomposition on metals were 51% off, mostly too high, which misses, and is no better than guessing one value for all (rev-vdW-DF2 was 50% off, and misses). The worst was four times too high, in a perfect layer that left its fragments no free site, and 3 more layers gave no value. The 10 chances that a precursor reacts at a collision were 4.2 decades off, too high in 8, which misses, and is no better than guessing one value for all (rev-vdW-DF2 was 4.0 decades off, too high in 8, and misses). About half of those references are our estimates from the dose that saturates a face, whereas the calculation is for its best site. The 12 chances that H₂ or CH₄ reacts at a collision with a metal were 1.6 decades off, too high in 12, which passes (rev-vdW-DF2 was 1.0 decades off, too high in 10, and passes). The 43 full layers' densities were 27% off, which misses. On metals the outcome was right for 42 of 43 molecules that react on heating, and 18 of 27 that leave whole, which misses. Another 5 of its slowest cases hadn't ended. No rate was checked for a precursor of Mo, Ru or Hf, on a native oxide, or for any precursor on a layer. The Si₃N₄ slab isn't in its lowest form. The values here count from the slab as it was prepared, unless they say otherwise.", "definitions": "Energies are electronic ones, in eV, with no zero-point term. A binding energy, a top and a reaction energy count from the surface and the molecule apart, and are negative where they lie lower. A reaction's top is its highest saddle, or what stands in for one, and its products may lie higher still. Its barrier is that top above the whole molecule's bound state, as it's given. No barrier was searched between that state and the gas or a path's start, so the desorption barrier is taken as the binding's size. A reaction's values are those of the site where its path was followed, and its product may lie lower at another. A table of the fastest reaction's rates takes each method's own fastest at each temperature. But on a layer each reaction's way in from the gas was followed too, and gives the top where it's the harder step. A layer's loss counts from the intact layer, with any co-reactant apart. It's that of one of the better-held molecules, so a weaker one may go sooner, and the last ones later. A method that has no value for it is given r²SCAN+rVV10's in the fates. Those and the uptakes are a freshly dosed layer's, before any co-reactant. A star marks what is bound to the surface, and ·H a molecule or ligand that has taken up a hydrogen.", "rates": {"about": "Rates are by transition-state theory, from each named method's energies on r²SCAN+rVV10's structures, with a value for each temperature. The spread is the range of the methods' logarithms. rev-vdW-DF2 and optB88-vdW are close kin, so their agreement shows little. Gases are ideal, with their translation, rigid rotation, symmetry number and spin. Calculated vibrations are r²SCAN+rVV10's harmonic ones, of the whole molecule and of the surface's light atoms that it engages. A small imaginary one counts as real, and any under 50 cm⁻¹ is raised to that. Vibrations from the clean face are r²SCAN+rVV10's harmonic ones for the same sort of state without the inhibitor, so they leave out any entropy that crowding takes. Estimated vibrations come from a rule of ours, which turns a gas's rigid motions into soft vibrations and is fitted to calculated ones, so their prefactors are only typical ones. On 919 calculated states, most of them outside that fit, it misses the free energy's thermal part by 12% on average (about 13-fold in a rate at 280 °C), and by far more with bulky ligands, so it's shifted to match a like calculated state where there is one. Every site is taken to cover 0.2 nm², to match the calculated one, to ignore its neighbours and to trap each molecule that strikes it while it's empty. Desorption follows from that by detailed balance. “At once” marks a constant over kT/h, about 10¹³ s⁻¹, where this theory fails and no spread is given. A reaction's rate is how fast an unreacted site is converted for good, if that were its only reaction. A product can fall back until its by-product leaves, or until a further step uses it up, which is assumed to take a second. Only the time that a site spends unreacted is counted, so a rate can exceed that step's. A reaction with no barrier, whose product lies below the bound molecule, is taken straight from the gas, with no wait as that molecule, so its rate is an upper limit. A layer's group that leaves as a molecule counts as lost only once it's in the gas. The rate includes the wait for a molecule, so it can't exceed the collisions, and methods that all reach that limit may still differ on the barrier. Tunnelling, other conformers and a weakly bound molecule's free gliding are left out, so the spread isn't the whole error. These are single steps on an ideal face, and not rates of growth.", "celsius": [150, 250, 350], "pressures_Pa": {"precursor": 10, "inhibitor": 100, "co-reactant": 100}}, "surfaces": {"TiN(100)": {"is": "bare TiN(100)", "work_function_eV": {"r²SCAN+rVV10": 2.79}}, "Si₃N₄": {"is": "amorphous Si₃N₄ with 4.3 NH₂ and 4.3 NH per nm²", "note": "This is one patch of 1.2 nm² of one glass, whose sites differ from each other and from other patches'. Its top has tetrahedra that share an edge, which may be unusually reactive.", "slab's_band_edges_from_the_vacuum_eV": {"r²SCAN+rVV10": {"highest_filled": -4.53, "lowest_empty": -0.76}, "HSE06-D3(BJ)": {"highest_filled": -5.15, "lowest_empty": -0.75}}}}, "precursor_on_the_clean_surfaces": {"TiN(100)": {"cell": "1.16 nm², 104 atoms before the gas, 3×3 k-points and 540 eV", "doubts": ["Some of these results are doubtful; see the notes after them."], "whole_molecule": {"held_by": "4 bonds between its O and the face's Ti and 1 bond between its Ru and the face's N", "shortest_distances_Å": {"its O to the face's Ti": 1.73, "its Ru to the face's N": 1.98}, "its_most_stretched_bond": "Ru–O, by 22%", "bader_charge_of_the_bound_molecule_e": -2.63, "binding_energy_eV": {"r²SCAN+rVV10": -8.75, "rev-vdW-DF2": -7.29, "optB88-vdW": -7.72, "spread": "1.46 eV (17%)"}, "vibrations": "calculated", "desorption": {"log10_rate_constant_per_second": {"r²SCAN+rVV10": [-85.8, -66.1, -52.7], "rev-vdW-DF2": [-68.4, -51.9, -40.8], "optB88-vdW": [-73.5, -56.1, -44.3], "spread": [17.4, 14.2, 11.9]}}}, "fastest_reaction_by_r²SCAN+rVV10_at_250_C": {"equation": "RuO₄ → RuO₂* + O* + O*, in which further bonds part too", "doubts": ["Some of these results are doubtful; see the notes after them."], "sort": "scission of its Ru–O bond", "lengths_at_its_top_Å": {"Ru–O, parting": 2.93}, "bader_charge_of_the_gas's_atoms_at_its_end_e": -3.13, "barrier_eV": {"r²SCAN+rVV10": 1.77, "rev-vdW-DF2": 1.67, "optB88-vdW": 1.65, "spread": "0.12 eV (7%)"}, "top_eV": {"r²SCAN+rVV10": -6.99, "rev-vdW-DF2": -5.62, "optB88-vdW": -6.07, "spread": "1.37 eV (20%)"}, "reaction_energy_eV": {"r²SCAN+rVV10": -7.85, "rev-vdW-DF2": -6.43, "optB88-vdW": -6.95, "spread": "1.42 eV (18%)"}, "vibrations": "calculated", "notes_on_the_results": {"doubts": ["By r²SCAN+rVV10 at 250 °C its product mostly falls back, so its rate rests on the assumed further step, and would be higher if that is quicker.", "One of its bonds parts where no saddle was located, so its saddle is that of another stage.", "Bonds other than its own changed too, and the energies include that."]}}, "notes_on_the_results": {"doubts": ["The bound molecule has a bond far longer than in the gas (Ru–O, by 22%), so it's only loosely called whole."]}}, "Si₃N₄": {"cell": "1.16 nm², 105 atoms before the gas, 1×1 k-points and 540 eV", "doubts": ["Some of these results are doubtful; see the notes after them."], "whole_molecule": {"held_by": "2 bonds between its O and the face's Si and 2 bonds between its Ru and the face's N", "shortest_distances_Å": {"its O to the face's Si": 1.71, "its Ru to the face's N": 2.25}, "its_most_stretched_bond": "Ru–O, by 12%", "bader_charge_of_the_bound_molecule_e": -1.37, "binding_energy_eV": {"r²SCAN+rVV10": -1.02, "rev-vdW-DF2": -0.7, "optB88-vdW": -0.89, "HSE06-D3(BJ)": -0.78, "spread": "0.32 eV (31%)"}, "vibrations": "calculated", "desorption": {"log10_rate_constant_per_second": {"r²SCAN+rVV10": [6.9, 9.0, 10.4], "rev-vdW-DF2": [10.8, 12.2, 13.1], "optB88-vdW": [8.5, 10.3, 11.5], "HSE06-D3(BJ)": [9.8, 11.4, 12.4], "spread": [3.9, 3.2, 2.7]}}}, "fastest_reaction_by_r²SCAN+rVV10_at_250_C": {"equation": "RuO₄ → RuO₄*, with new covalent bonds", "doubts": ["Some of these results are doubtful; see the notes after them."], "sort": "a reaction in which the face's Si–N bond parts", "lengths_at_its_top_Å": {"Si–N, parting": 2.58, "O–N, forming": 2.94, "O–Si, forming": 3.66}, "bader_charge_of_the_gas's_atoms_at_its_end_e": -1.26, "barrier_eV": {"r²SCAN+rVV10": 1.43, "rev-vdW-DF2": 1.03, "optB88-vdW": 1.08, "HSE06-D3(BJ)": 1.33, "spread": "0.40 eV (28%)"}, "top_eV": {"r²SCAN+rVV10": 0.4, "rev-vdW-DF2": 0.33, "optB88-vdW": 0.19, "HSE06-D3(BJ)": 0.55, "spread": "0.36 eV (90%)"}, "reaction_energy_eV": {"r²SCAN+rVV10": -1.44, "rev-vdW-DF2": -0.91, "optB88-vdW": -1.12, "HSE06-D3(BJ)": -1.99, "spread": "1.08 eV (75%)"}, "vibrations": "calculated and estimated", "notes_on_the_results": {"doubts": ["Its top has no imaginary vibration among the atoms that were moved, so it's very flat, or needs more of the face to move.", "Its reaction energy is that of a lower form of the product, to which no way was calculated."]}}, "other_reactions": [{"equation": "N–H* + RuO₄ → N–RuO₃(OH)*", "doubts": ["Some of these results are doubtful; see the notes after them."], "r²SCAN+rVV10": {"top_eV": 0.21, "reaction_energy_eV": -0.33}, "notes_on_the_results": {"doubts": ["At 250 °C its product mostly falls back.", "The total spin changes on its way, and that crossing wasn't calculated.", "A path with a saddle 0.94 eV lower was passed over, for its poorer product or its other stages."]}}], "notes_on_the_results": {"doubts": ["In r²SCAN+rVV10 both the bound molecule and the face have gained spin, so an electron has probably moved between them, and the binding includes that.", "D3's coefficients for Ru switch near these structures, by a step of about 0.11 eV for each such atom, so HSE06-D3(BJ)'s values are less sure.", "The program warned of the electronic state or energy of the bound molecule (changed order)."]}}}, "inhibitor_on_the_clean_surfaces": {"TiN(100)": {"cell": "1.16 nm², 104 atoms before the gas, 3×3 k-points and 510 eV", "whole_molecule": {"held_by": "1 bond between its I and the face's Ti", "shortest_distances_Å": {"its I to the face's Ti": 3.06}, "bader_charge_of_the_bound_molecule_e": -0.04, "binding_energy_eV": {"r²SCAN+rVV10": -0.71, "rev-vdW-DF2": -0.6, "optB88-vdW": -0.7, "spread": "0.11 eV (15%)"}, "vibrations": "calculated", "desorption": {"log10_prefactor_per_second_at_250_C": 16.2, "log10_rate_constant_per_second": {"r²SCAN+rVV10": [8.9, 10.3, 11.2], "rev-vdW-DF2": [10.1, 11.3, 12.1], "optB88-vdW": [8.9, 10.3, 11.2], "spread": [1.2, 1.0, 0.9]}}}, "fastest_reaction_by_r²SCAN+rVV10_at_250_C": {"equation": "EtI → I* + C₂H₅*", "doubts": ["Some of these results are doubtful; see the notes after them."], "sort": "scission of its C–I bond", "bader_charge_of_the_gas's_atoms_at_its_end_e": -1.14, "reaction_energy_eV": {"r²SCAN+rVV10": -2.24, "rev-vdW-DF2": -1.73, "optB88-vdW": -1.95, "spread": "0.51 eV (23%)"}, "vibrations": "calculated", "notes_on_the_results": {"doubts": ["No barrier was found on the path to its product, so its rate is an upper limit."]}}, "log10_rate_of_the_fastest_reaction_per_site_per_second": {"r²SCAN+rVV10": [5.3, 5.3, 5.2], "rev-vdW-DF2": [5.3, 4.8, 2.3], "optB88-vdW": [5.3, 5.3, 4.0], "spread": [0.0, 0.5, 2.9]}, "other_reactions": [{"equation": "EtI → C₂H₄I* + H*, by C–H scission, with the H going to the face's N", "doubts": ["Some of these results are doubtful; see the notes after them."], "r²SCAN+rVV10": {"top_eV": 0.38, "reaction_energy_eV": 0.12}, "notes_on_the_results": {"doubts": ["At 250 °C its product mostly falls back.", "Another proposed path, which might be lower, came to nothing in DFT."]}}]}, "Si₃N₄": {"cell": "1.16 nm², 105 atoms before the gas, 1×1 k-points and 510 eV", "whole_molecule": {"held_by": "no bond or hydrogen bond, going by distances", "shortest_distances_Å": {"its I to the face's H": 2.89}, "bader_charge_of_the_bound_molecule_e": -0.01, "binding_energy_eV": {"r²SCAN+rVV10": -0.6, "rev-vdW-DF2": -0.52, "optB88-vdW": -0.65, "HSE06-D3(BJ)": -0.71, "ωB97M-V": -0.62, "spread": "0.19 eV (32%)"}, "vibrations": "calculated", "desorption": {"log10_prefactor_per_second_at_250_C": 16.4, "log10_rate_constant_per_second": {"r²SCAN+rVV10": [10.5, 11.7, 12.4], "rev-vdW-DF2": [11.4, 12.4, 13.0], "optB88-vdW": [9.9, 11.1, 12.0], "HSE06-D3(BJ)": [9.2, 10.6, 11.5], "ωB97M-V": [10.2, 11.4, 12.2], "spread": [2.2, 1.8, 1.5]}}}, "fastest_reaction_by_r²SCAN+rVV10_at_250_C": {"equation": "N–H* + EtI → N–C₂H₅* + HI", "sort": "exchange of its I with the face's N–H", "lengths_at_its_top_Å": {"N–H, parting": 1.01, "C–I, parting": 2.81, "H–I, forming": 2.98, "C–N, forming": 2.2}, "barrier_eV": {"r²SCAN+rVV10": 1.23, "rev-vdW-DF2": 1.17, "optB88-vdW": 1.17, "HSE06-D3(BJ)": 1.38, "ωB97M-V": 1.48, "spread": "0.31 eV (25%)"}, "top_eV": {"r²SCAN+rVV10": 0.63, "rev-vdW-DF2": 0.65, "optB88-vdW": 0.52, "HSE06-D3(BJ)": 0.67, "ωB97M-V": 0.85, "spread": "0.33 eV (52%)"}, "reaction_energy_with_the_by_product_in_the_gas_eV": {"r²SCAN+rVV10": 0.26, "rev-vdW-DF2": 0.22, "optB88-vdW": 0.2, "HSE06-D3(BJ)": 0.2, "ωB97M-V": 0.18, "spread": "0.08 eV (31%)"}, "vibrations": "calculated", "log10_prefactor_per_second_at_250_C": 12.7}, "log10_rate_of_the_fastest_reaction_per_site_per_second": {"r²SCAN+rVV10": [-7.1, -5.5, -4.4], "rev-vdW-DF2": [-7.4, -5.7, -4.6], "optB88-vdW": [-5.8, -4.5, -3.5], "HSE06-D3(BJ)": [-7.7, -6.0, -4.8], "ωB97M-V": [-9.8, -7.7, -6.2], "spread": [4.0, 3.2, 2.7]}}}, "inhibitor_layers": {"TiN(100)": {"form": "a layer of C₂H₅ and I from EtI, held by C–Ti bonds (EtI → C₂H₅* + I*)", "doubts": ["Some of these results are doubtful; see the notes after them."], "molecules_in_the_cell": 3, "molecules_per_nm2": 1.7, "height_Å": 3.8, "bonds_to_the_face_of_its_largest_fragment": {"C–Ti": {"for_each_molecule": 1.0, "mean_Å": 2.13}}, "share_of_the_face_hidden_from_above": 0.53, "widest_opening_from_above_Å": 5.0, "widest_opening_with_one_missing_Å": 8.2, "energy_of_adding_the_first_eV": {"r²SCAN+rVV10": -2.29, "rev-vdW-DF2": -1.78, "optB88-vdW": -1.99, "spread": "0.51 eV (22%)"}, "loss_by_heat": {"equation": "C₂H₅* → C₂H₄ + H*", "doubts": ["Some of these results are doubtful; see the notes after them."], "top_eV": {"r²SCAN+rVV10": 1.34, "rev-vdW-DF2": 1.21, "optB88-vdW": 1.2, "spread": "0.14 eV (10%)"}, "reaction_energy_with_the_by_product_in_the_gas_eV": {"r²SCAN+rVV10": 1.78, "rev-vdW-DF2": 1.58, "optB88-vdW": 1.63, "spread": "0.20 eV (11%)"}, "vibrations": "calculated", "log10_rate_per_molecule_per_second": {"r²SCAN+rVV10": [-2.4, 1.0, 3.1], "rev-vdW-DF2": [-0.3, 2.5, 4.2], "optB88-vdW": [-0.7, 2.3, 4.2], "spread": [2.1, 1.5, 1.1]}, "notes_on_the_results": {"doubts": ["The layer is crowded, in that its weakest molecule gains 0.3 eV less than a lone one in r²SCAN+rVV10. Any one molecule's loss can relieve that, so a fast loss may only thin the layer."]}}, "loss_by_H₂": {"equation": "C₂H₅* + H₂ → C₂H₆ + H*", "doubts": ["Some of these results are doubtful; see the notes after them."], "top_eV": {"r²SCAN+rVV10": 0.41, "rev-vdW-DF2": 0.43, "optB88-vdW": 0.5, "spread": "0.09 eV (22%)"}, "reaction_energy_with_the_by_product_in_the_gas_eV": {"r²SCAN+rVV10": -0.04, "rev-vdW-DF2": -0.06, "optB88-vdW": 0.03, "spread": "0.09 eV"}, "vibrations": "calculated", "log10_rate_per_molecule_per_second": {"r²SCAN+rVV10": [-2.2, -1.2, -0.5], "rev-vdW-DF2": [-2.4, -1.4, -0.6], "optB88-vdW": [-3.2, -2.0, -1.2], "spread": [1.0, 0.8, 0.7]}, "notes_on_the_results": {"doubts": ["The layer is crowded, in that its weakest molecule gains 0.3 eV less than a lone one in r²SCAN+rVV10. Any one molecule's loss can relieve that, so a fast loss may only thin the layer."]}}, "notes_on_the_results": {"doubts": ["The program warned of the cell with 1 molecule (density in vacuum).", "The program warned of the cell with 2 molecules (density in vacuum).", "The program warned of the cell with 3 molecules (density in vacuum).", "The program warned of the cell with 4 molecules (density in vacuum)."]}}, "Si₃N₄": {"form": "a layer of C₂H₅ from EtI, held by C–N bonds, in place of some of the face's H (EtI + H* → C₂H₅* + HI)", "molecules_in_the_cell": 6, "molecules_per_nm2": 5.2, "height_Å": 2.8, "bonds_to_the_face": {"C–N": {"for_each_molecule": 1.0, "mean_Å": 1.46}}, "share_of_the_face_hidden_from_above": 0.79, "widest_opening_from_above_Å": 2.7, "widest_opening_with_one_missing_Å": 3.1, "face's_protons_left_in_the_cell": {"N–H": 9}, "energy_of_adding_the_first_eV": {"r²SCAN+rVV10": 0.18, "rev-vdW-DF2": 0.14, "optB88-vdW": 0.08, "HSE06-D3(BJ)": 0.11, "ωB97M-V": 0.08, "spread": "0.10 eV (56%)"}, "notes_on_the_results": {"doubts": ["By r²SCAN+rVV10 this form wouldn't be taken up in 100 s at 100 Pa and then stay for a second, between 100 and 300 °C, so the layer may not form.", "At 200 °C, with the inhibitor at 100 Pa and what it gives off at 0.1 Pa, this layer's free energy is about 0.3 eV a cell above that of a layer of 1 molecule, by r²SCAN+rVV10 and a lone molecule's thermal terms. So it would fill only with more of the inhibitor, or less of that gas."]}}}, "precursor_on_a_full_layer": {"Si₃N₄": "It wasn't calculated, since this layer isn't shown to stay at any of these temperatures, by any of the methods."}, "precursor_on_a_layer_with_one_molecule_missing": {"TiN(100)": {"note": "These take the layer as given, though r²SCAN+rVV10 doesn't show it to stay at 250 or 350 °C.", "cell": "1.78 nm², with 176 atoms in the slab and its layer, 2×2 k-points and a cutoff of 540 eV", "not_searched": ["No further reaction was searched, since in the learned potential the precursor reacts freely with the face itself."], "whole_molecule": "No adsorbed state in which it stays whole is given.", "fastest_reaction_by_r²SCAN+rVV10_at_250_C": {"equation": "RuO₄ → RuO₃* + O*", "doubts": ["Some of these results are doubtful; see the notes after them."], "sort": "scission of its Ru–O bond", "reaction_energy_eV": {"r²SCAN+rVV10": -8.17, "rev-vdW-DF2": -6.76, "optB88-vdW": -7.22, "spread": "1.41 eV (17%)"}, "vibrations": "from the clean face", "notes_on_the_results": {"doubts": ["A constrained structure stands in for its transition state, so its rate is rough.", "No top was located before its product, and none is given. A constrained structure beyond that product stands in for one in its rates, which would be about the same without it.", "Other bonds changed too, or an inhibitor was pushed up, and the energies include that."]}}, "log10_rate_of_the_fastest_reaction_per_site_per_second": {"r²SCAN+rVV10": [4.3, 4.3, 4.2], "rev-vdW-DF2": [4.3, 4.3, 4.2], "optB88-vdW": [4.3, 4.3, 4.2], "spread": [0.0, 0.0, 0.0]}, "other_reactions": [{"equation": "RuO₄ → its products* (Ru–O parted)", "doubts": ["Some of these results are doubtful; see the notes after them."], "r²SCAN+rVV10": {"reaction_energy_eV": -8.25}, "notes_on_the_results": {"doubts": ["No barrier was found.", "That nothing hinders its way from the gas is the learned potential's finding alone."]}}], "notes_on_the_results": {"doubts": ["No sound bound state of the whole precursor was found, but a pose reacted as DFT relaxed it."]}}, "Si₃N₄": "It wasn't calculated, since this layer isn't shown to stay at any of these temperatures, by any of the methods."}, "comparison": {"about": "These are calculated steps on ideal slabs, and no forecast of whether or where a film grows, even where the methods agree. A rule that we built on such steps called 22 of 50 published cases of selective deposition rightly (44%), where always saying “no selectivity” gets 25. What follows comes from the same states as the rates above. The precursor's uptake is how often an empty site gains it for at least a second. Where the bound molecule stays that long, every collision is assumed to count, less any that a calculated saddle before that state turns back. Otherwise it's the collisions times the chance of its likeliest reaction that leaves its central atom there. It has a range where a product can fall back or carry that atom off, or where the whole molecule, if it ignored its neighbours, would fill most sites but leaves within a second, as the further step that uses that state up takes a second or no time. Where r²SCAN+rVV10 has a by-product leave within that second, its calculated exit is the further step, and gives no range. By our own criterion the inhibitor stays where a lone molecule takes the layer's form within 100 s at 100 Pa, and then can't return to the gas within a second. A form that loses an H to a metal, or an acidic one to a bare metallic nitride's N or a metal's adsorbed O (whose hop to the metal is assumed), stays instead unless it's over 0.2 eV uphill in free energy, with that H adsorbed or gone as H₂ at 0.1 Pa, and always where we lack the H's energy. The layer is then taken to be complete, unless heat removes one of its molecules, or takes one over the top of a scission on a metal (other than a β hydrogen's), within a second, which may only thin it, and the precursor then has no rate. Nor has it where a form that wouldn't last crosses such a top, or loses one of two fragments other than H, sooner than it returns to the gas. Otherwise, where no form stays the surface is taken to be clean, though a few molecules may still break there, and where only another form does, whose layer wasn't calculated, the precursor has no rate. A layer is full by our own cut-off on what a further molecule gains, and a missing molecule's site is as it was before the inhibitor came. Further bonds, cross-links and reactions of a molecule's leftover ligands are left out, and only a few sorts of loss were searched. A form that has given off a by-product is assumed not to return, though on a hydroxylated oxide it might, by taking a neighbouring OH's proton.", "the_inhibitor's_fate": {"TiN(100)": {"r²SCAN+rVV10": ["stays", "thins or decomposes", "thins or decomposes"], "rev-vdW-DF2": ["stays", "thins or decomposes", "thins or decomposes"], "optB88-vdW": ["stays", "thins or decomposes", "thins or decomposes"]}, "Si₃N₄": {"r²SCAN+rVV10": ["reacts too slowly to stay", "reacts too slowly to stay", "reacts too slowly to stay"], "rev-vdW-DF2": ["reacts too slowly to stay", "reacts too slowly to stay", "reacts too slowly to stay"], "optB88-vdW": ["reacts too slowly to stay", "reacts too slowly to stay", "reacts too slowly to stay"], "HSE06-D3(BJ)": ["reacts too slowly to stay", "reacts too slowly to stay", "reacts too slowly to stay"], "ωB97M-V": ["reacts too slowly to stay", "reacts too slowly to stay", "reacts too slowly to stay"]}}, "log10_of_the_precursor's_uptake_on_TiN(100)_over_that_on_Si₃N₄": {"without the inhibitor": {"r²SCAN+rVV10": ["7.5 to 10.4", "6.9 to 9.2", "6.4 to 8.4"], "rev-vdW-DF2": [9.5, 9.0, "7.8 to 10.1"], "optB88-vdW": [7.9, 7.3, "6.7 to 8.4"], "spread": [2.5, 2.1, 1.7]}}, "at_250_C": {"the inhibitor": "By r²SCAN+rVV10, on TiN(100) the inhibitor thins or decomposes, and on Si₃N₄ it reacts too slowly to stay. On TiN(100) heat removes a better-held molecule of the layer in about 10^-1 s (C₂H₅* → C₂H₄ + H*, +1.8 eV), which may only thin it, as it's crowded. What that leaves can differ from the calculated gap. On TiN(100) H₂ removes a better-held molecule of the layer in about 10^1 s (C₂H₅* + H₂ → C₂H₆ + H*, +0.0 eV), which may only thin it, as it's crowded. What that leaves can differ from the calculated gap.", "without the inhibitor": "By r²SCAN+rVV10, on TiN(100) the precursor binds by 8.8 eV and stays, and is assumed to be taken up at every collision, which is an upper limit, as any barrier on its way in is left out. On TiN(100) its bound state already has a bond far longer than in the gas, and so is partly reacted. On Si₃N₄ the precursor is taken up by reacting (RuO₄ → RuO₄*, with new covalent bonds), at about 10^-5 s⁻¹, or at about 10^-3 s⁻¹ if the product of another path (N–H* + RuO₄ → N–RuO₃(OH)*), which can fall back, is used up at once. Its calculated uptake is at least tenfold faster on TiN(100) by all 3 methods."}}, "run_times": {"about": "Measured hours of all the calculations that this pair draws on, most of which other records share. A card is a GPU.", "programs": ["dft", "dft", "PET-MAD-S 1.6.0", "simple-dftd3 1.7"], "r²SCAN+rVV10": {"core_hours": 2051.23, "card_hours": 0.23}, "rev-vdW-DF2": {"core_hours": 119.0}, "optB88-vdW": {"core_hours": 118.2}, "HSE06-D3(BJ)": {"core_hours": 9.94, "card_hours": 0.09}, "ωB97M-V": {"core_hours": 28.25, "card_hours": 0.03}, "searches, and other runs": {"core_hours": 350.79, "card_hours": 0.18}}}